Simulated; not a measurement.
{"formula": "Ge8Te7Se", "space_group": "R3m", "property": "point defect", "of": {"defect": "Ga on Ge's site", "site": ["Ge", "9b", 0.1585, 0.8415, 0.8318]}, "method": {"name": "HSE06 supercell at one k-point, with the atoms held where r²SCAN+rVV10 left them after a search in PBEsol, and corrected for its size, with r²SCAN+rVV10's changes of energy in a larger supercell of 128 atoms at four k-points", "program": "VASP 6.6.1, with our DFT code for the band gap and the permittivities, our DFT code for the step to the valence-band top, and pydefect 0.10.1 for the correction", "known_error": "Twenty donors' levels were 0.13 eV from measured ones on average, but the eight deeper than 0.1 eV were 0.3 off and the worst 1.2; those tests had no larger supercell. Any check of this hybrid's levels against measurement, here or in the notes, used r²SCAN's step from the supercell's highest filled level to the valence-band top. None was repeated with the hybrid's own step, which is used here. That step is calculated in our DFT code, and is taken to be the same in VASP. The hybrid's difference from r²SCAN was taken in the first supercell, in which the perfect crystal differs by 0.11 Å (root mean square) from the crystal's own cell. It is assumed to hold for the unmoved crystal too, which wasn't tested, so the levels' places in the gap are less sure."}, "notes": ["Only the nearest neighbours are listed, so longer bonds may be left out."], "caution": "Some of these results are doubtful; see the notes after them.", "values": {"host_band_gap_eV": 0.62, "stable_charges": [0, -1], "transition_levels": [{"charges": "0/-1", "above_valence_band_eV": null, "below_conduction_band_eV": null}]}, "structure": {"cell": {"a": 8.284, "c": 21.624}, "sites": [["Ge", "3a", 0, 0, 0], ["Ge", "3a", 0, 0, 0.4993], ["Ge", "9b", 0.1585, 0.8415, 0.8318], ["Ge", "9b", 0.1654, 0.8346, 0.334], ["Te", "3a", 0, 0, 0.2663], ["Te", "9b", 0.1665, 0.8335, 0.0991], ["Te", "9b", 0.1666, 0.8334, 0.5991], ["Se", "3a", 0, 0, 0.7716]], "relaxed_in": "r²SCAN+rVV10", "starting_structure": "an ordered model of a disordered alloy, made by putting other elements into a structure from the Materials Project or the Crystallography Open Database and relaxing it with the learned potential PET-OMat"}, "ground_state": {"method": "r²SCAN+rVV10", "program": "our DFT code", "energy_above_hull_meV_per_atom": 37, "magnetic_order": "none"}, "notes_on_the_results": {"notes": ["Charges from +1 to −1 were calculated, in a supercell of 64 atoms whose images lie 12.0 Å apart. There, at one mean-value k-point, away from Γ, VASP relaxed seven defect structures with PBEsol, and then, with r²SCAN+rVV10, the best at each charge that the defect held. A relaxation stops, often at its first step in the second functional, once it is predicted to gain under 4 meV more in the first or 8 meV in the second, and that gain is counted. One that runs out of steps may have up to 50 meV left. The size correction (after Kumagai and Oba) uses a static permittivity of 32 to 88 by axis, from our DFT code's perturbation theory with r²SCAN. That functional gives this crystal a direct gap of only 0.50 eV, so the permittivity is a rough one, from a coarse k-mesh that avoids the points of high symmetry. Of three sites it is on the one that is lowest at a charge of −1, by 0.07 and 0.08 eV in PBEsol. Its other charges were started only there, and on another site its levels may differ. Of the four sites that Ge has, only three were calculated.", "VASP then ran HSE06 on two of the defect's structures and on the perfect cell, with the atoms held. Those are the states that were stable in r²SCAN or might become so, and the hybrid hasn't tested any other charge. The valence-band top is the perfect cell's highest level, moved by HSE06's own step from its k-point to the true top, and the gap of 0.6 eV is HSE06's by our DFT code. These values leave out spin–orbit coupling, which narrows the ground state's gap by 0.08 eV. The step from the perfect cell's highest filled level to the valence-band top is 0.11 eV, by two HSE06 runs in our DFT code on r²SCAN+rVV10's structures: the perfect supercell at its one k-point, and the crystal's own cell on a k-mesh. Having only one k-point shifts that level, usually downwards through the exact exchange, and counting the step from it cancels that error.", "A carrier is widely spread in the hybrid. In so small a cell its exchange with itself and the size correction then make its level too deep, so that isn't settled. In our tests such acceptors came out 0.15 to 0.35 eV deeper than measured.", "With r²SCAN+rVV10, VASP also relaxed the states that the first supercell counted, and that come within 1 eV of being stable, in a larger supercell, of 128 atoms whose images lie 16.6 Å apart, and corrected them likewise. That changed their energies by −0.07 eV at −1. Those relaxations had one k-point, and the energies are from a last single point on a shifted 2×2×2 mesh, which is four k-points. In the first supercell the perfect crystal's atoms relaxed by 0.11 Å (root mean square) from the structure that gives its band edges, and in the larger by only 0.01 Å. So the first move is taken to be an artefact of that cell's one k-point, and those changes include undoing it. The search for the defect's site and structures, and for the charges that it holds, was made in the first cell, so a lower site or state may have been missed, and the bond lengths that are given here are rough. HSE06 wasn't run in that cell, and its energies at those charges are given the same changes.", "As the Fermi level rises through the gap, the defect's charge goes from 0 to −1. (0/−1) isn't settled, and came out 0.07 eV above the valence-band top and 0.56 eV below the conduction-band bottom. No positive state was found to be stable in the gap.", "At a charge of −1, it has 1 Se at 2.70 Å and 5 Te at 2.90 to 3.28 Å, where Ge had 1 Se at 2.62 Å and 5 Te at 2.84 to 3.33 Å. At a charge of 0, with one unpaired electron, it has 1 Se at 2.67 Å and 5 Te at 2.89 to 3.34 Å, where Ge had 1 Se at 2.62 Å and 5 Te at 2.84 to 3.33 Å.", "At a charge of 0 a carrier has a wide orbital, which in so small a cell gains up to 0.08 eV too much by exchange with itself, so it may be bound that much less.", "The remaining notes are on the crystal's structure and ground state.", "In r²SCAN+rVV10, a gap as narrow as this crystal's is often half the real one, or less."]}, "run_times": {"this_property": ["Our DFT code, r²SCAN single point (16 atoms, 3×3×3 k-mesh): 13 s on 4 vCPUs (Intel Xeon 6975P-C).", "Our DFT code, r²SCAN single point (16 atoms, 98 k-points): 8 s on 16 vCPUs (AMD EPYC).", "Our DFT code, r²SCAN single point with band energies (16 atoms, 4×4×4 k-mesh, bands at 51 k-points): 17 s on 16 vCPUs (AMD EPYC).", "Our DFT code, r²SCAN single point with band energies, 4 runs (16 atoms, 4×4×4 k-mesh): from 19 s (bands at 4 k-points) to 55 s (bands at 25 k-points) on 4 vCPUs (Intel Xeon), summing to 2.6 min.", "Our DFT code, HSE06 single point with band energies (16 atoms, 50 k-points, bands at 3 k-points): 10 min on 16 vCPUs (Intel Xeon).", "Our DFT code, r²SCAN DFPT permittivity and Born charges with their ground state (16 atoms, 25 k-points): 45 min on 4 vCPUs (Intel Xeon Platinum 8488C).", "Our DFT code, r²SCAN DFPT Γ-point phonons with their ground state (16 atoms, 25 k-points): 39 min on 16 vCPUs (Intel Xeon).", "pydefect, finite-size charge corrections, 9 runs: 2 to 4 s each on 4 vCPUs, summing to 29 s.", "Our DFT code, HSE06 single point of the perfect supercell for the step to the valence-band top (64 atoms, 1 k-point): 40 s on 16 vCPUs (Intel Xeon).", "Our DFT code, HSE06 single point with band edges for the step to the valence-band top (16 atoms, 64 k-points): 42 s on 16 vCPUs (Intel Xeon).", "Its runs, timed or not, include those on the perfect crystal, and the semilocal search for the defect's structures."]}}